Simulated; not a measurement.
{"formula": "TmBi", "space_group": "Fm-3m", "property": "phonon spectrum", "method": {"name": "harmonic phonons by finite displacements in r²SCAN+rVV10", "program": "Our DFT code for the forces and phonopy 4.13 for the interpolation, with our own scripts for the force constants and sums", "known_error": "In our tests on crystals that r²SCAN makes metals without moments, the entropy at 298 K was typically 2% from the measured one and at worst 13% too low (13 crystals), the highest optical frequency at Γ, without any longitudinal shift, typically 4% and at worst 14% (14), and the zone's boundary wasn't tested."}, "notes": ["The force constants are from frozen waves at 8 distinct wavevectors, on a superlattice that is at least 17 Å across.", "The electrons are smeared by 0.15 eV, which weakens any anomaly that comes from the Fermi surface.", "The sums over the modes are given whether or not the crystal survives to each temperature, and leave out anharmonicity, thermal expansion and the electrons' part.", "The sums also lack the part of the 4f electrons that are held in the core.", "The k-points can move a metal's low modes far: in our tests a denser mesh raised one by half in one metal, and made a large imaginary one real in another.", "An instability that the Fermi surface causes between the calculated wavevectors could be missed, as could a weak one to a uniform strain.", "The Debye temperature is that of a Debye spectrum with the same mean frequency, and can lie far from the usual one, which rests on the sound waves.", "The dispersion's lines are in the reciprocal axes of the conventional cell, and run from Γ up to the wave that doubles the primitive cell. A point with * is interpolated, which is least sure for the lowest branches, and can make a real mode imaginary.", "The vibrations are calculated without spin–orbit coupling, which can shift them with such heavy atoms.", "Our tests of these vibrations against measurement had no crystal with a partly filled 4f shell in the core.", "The remaining notes are on the crystal's structure and ground state.", "Tm is calculated as trivalent, with its 4f electrons held in the core, so their moment and levels are left out. Its PAW file is pslibrary's, regenerated with an added f projector that was set by agreement with VASP.", "The ground state's values with spin–orbit coupling are our DFT code's without it, plus the changes that VASP finds in r²SCAN, since our DFT code can't add it with our PAW files that hold 4f electrons in the core."], "structure": {"cell": {"a": 6.195}, "sites": [["Tm", "4a", 0, 0, 0], ["Bi", "4b", 0.5, 0.5, 0.5]], "relaxed_in": "r²SCAN+rVV10", "starting_structure": "a calculated one from the Materials Project"}, "values": {"has_imaginary_modes": false, "highest_frequency_cm-1": 137, "optical_frequencies_at_gamma_cm-1": [119, 119, 119], "frequencies_at_zone_boundary_cm-1": {"X": [45, 45, 51, 115, 115, 129], "L": [84, 84, 91, 91, 108, 128]}, "dispersion_cm-1": {"(ζ, 0, 0)": {"ζ = 0": [0, 0, 0, 119, 119, 119], "ζ = 1/4*": [22, 22, 50, 119, 120, 120], "ζ = 1/2": [34, 34, 91, 107, 120, 120], "ζ = 3/4*": [41, 41, 74, 117, 117, 119], "ζ = 1": [45, 45, 51, 115, 115, 129]}, "(ζ, ζ, 0)": {"ζ = 0": [0, 0, 0, 119, 119, 119], "ζ = 1/4*": [30, 46, 60, 111, 122, 128], "ζ = 1/2": [45, 82, 94, 102, 115, 125], "ζ = 3/4*": [50, 64, 74, 109, 123, 127], "ζ = 1": [45, 45, 51, 115, 115, 129]}, "(ζ, ζ, ζ)": {"ζ = 0": [0, 0, 0, 119, 119, 119], "ζ = 1/8*": [27, 27, 37, 117, 117, 126], "ζ = 1/4": [50, 50, 68, 112, 112, 136], "ζ = 3/8*": [69, 69, 93, 102, 102, 136], "ζ = 1/2": [84, 84, 91, 91, 108, 128]}}, "density_of_states": {"bin_width_cm-1": 10, "percent_of_modes": [0, 0, 1, 3, 8, 10, 8, 7, 6, 9, 11, 15, 20, 2]}, "mean_frequency_cm-1": 91, "mean_frequency_by_element_cm-1": {"Tm": 92, "Bi": 90}, "debye_temperature_of_the_mean_frequency_K": 175, "widest_gap_cm-1": 0, "zero_point_energy_meV_per_atom": 16.9, "vibrational_free_energy_meV_per_atom": {"50 K": 15, "100 K": 7, "200 K": -24, "298 K": -68, "600 K": -246, "1000 K": -542}, "vibrational_entropy_J_per_K_mol_atoms": {"50 K": 8.9, "100 K": 21.7, "200 K": 37.6, "298 K": 47.3, "600 K": 64.6, "1000 K": 77.3}, "isochoric_heat_capacity_J_per_K_mol_atoms": {"50 K": 14.6, "100 K": 21.4, "200 K": 24.0, "298 K": 24.5, "600 K": 24.8, "1000 K": 24.9}, "isochoric_specific_heat_at_298_K_J_per_g_K": 0.13, "mean_on_site_force_constant_N_per_m": {"Tm": 93, "Bi": 111}, "rms_displacement_along_one_axis_at_298_K_Å": {"Tm": 0.092, "Bi": 0.084}, "rms_displacement_along_one_axis_at_0_K_Å": {"Tm": 0.036, "Bi": 0.032}}, "ground_state": {"method": "r²SCAN+rVV10", "program": "our DFT code", "energy_above_hull_meV_per_atom": 0, "magnetic_order_without_4f_moments": "none"}, "notes_on_the_results": {"notes": ["The zone's boundary is listed only where a wave doubles the cell. The softest mode there has 53% of its kinetic energy on Bi and 47% on Tm, and moves the atoms mostly across the wavevector.", "The spectrum has no gap wider than 6 cm⁻¹."]}, "run_times": {"this_property": ["Our DFT code, r²SCAN+rVV10 single point (2 atoms, 16×16×16 k-mesh): 9 s on 4 vCPUs (Intel Xeon).", "Our DFT code, r²SCAN+rVV10 single point, 11 runs: from 13 s (2 atoms, 16×16×16 k-mesh) to 88 s (8 atoms, 1,024 k-points) on 16 vCPUs, summing to 8.9 min.", "phonopy, phonon spectrum and thermal properties from given force constants (2 atoms): 2 s on 4 vCPUs (Intel Xeon).", "phonopy, phonon density of states from given force constants (2 atoms): 2 s on 4 vCPUs (Intel Xeon).", "phonopy, phonon dispersion from given force constants (2 atoms): 2 s on 4 vCPUs (Intel Xeon).", "Together these used 2.4 vCPU-hours."]}}